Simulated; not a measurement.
{"formula": "Mg4SnN4", "space_group": "P-1", "property": "band gap under pressure", "method": {"name": "r²SCAN, from cells of slightly less and more volume with the shape and atoms relaxed, at 0 K", "program": "dft", "known_error": "In our tests of r²SCAN on nine mostly stiff crystals without moments, the gap's dE/d ln V was on average 1.0 eV from the measured one and its dE/dP 7 meV per GPa, though a soft crystal's error per GPa can be many times that."}, "notes": ["The slopes leave out spin–orbit coupling, which can change them.", "The remaining notes are on the crystal's structure and ground state.", "The gap in r²SCAN is typically 20 to 30% too narrow, by our tests."], "structure": {"cell": {"a": 5.537, "b": 5.578, "c": 8.358, "alpha": 70.9, "beta": 83.19, "gamma": 68.42}, "sites": [["Mg", "2i", 0.2235, 0.3318, 0.2826], ["Mg", "2i", 0.2361, 0.5594, 0.9271], ["Mg", "2i", 0.2396, 0.989, 0.0808], ["Mg", "2i", 0.2525, 0.7436, 0.5012], ["Sn", "2i", 0.229, 0.1166, 0.7173], ["N", "2i", 0.0024, 0.0922, 0.3038], ["N", "2i", 0.0074, 0.3116, 0.8849], ["N", "2i", 0.3457, 0.3399, 0.5016], ["N", "2i", 0.4973, 0.8, 0.8975]], "relaxed_in": "r²SCAN", "starting_structure": "a calculated one from the Alexandria database"}, "values": {"gap_slope_with_pressure_meV_per_GPa": 9.5, "gap_slope_with_log_volume_eV": -1.12, "least_direct_gap_slope_with_log_volume_eV": -1.12, "hydrostatic_bulk_modulus_GPa": 118}, "ground_state": {"method": "r²SCAN", "program": "dft", "energy_above_hull_meV_per_atom": 61, "band_gap_eV": 1.17, "band_gap_with_spin_orbit_eV": 1.17, "magnetic_order": "none"}, "notes_on_the_results": {"notes": ["With 2% less and more volume (steps of 0.02 in ln V), and the shape and atoms relaxed, the pressure changes by +2.47 and −2.26 GPa, which is a bulk modulus of 118 GPa. Each 1% of volume changes a by 0.35%, b by 0.38% and c by 0.30%, and the angles too.", "The r²SCAN gap changes by +21 meV when squeezed and by −24 meV when stretched, so dE/d ln V is −1.12 eV and dE/dP is 9.5 meV per GPa.", "The gap stays direct, so the least direct gap has nearly the same slope."]}, "run_times": {"this_property": ["r²SCAN relaxation in a fixed cell, 9 runs (18 atoms, 196 k-points): from 16 s (1 step) to 33 s (4 steps) on 16 vCPUs (AMD EPYC), summing to 4.1 min.", "r²SCAN single point with band energies, 3 runs (18 atoms, 48 k-points, bands at 94 k-points): 9 to 11 s each on 16 vCPUs (AMD EPYC), summing to 30 s.", "Together these used 73 vCPU-minutes."]}}